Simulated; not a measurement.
{"formula": "Y3Pt4Ge6", "space_group": "P2_1/m", "property": "plasma frequency and Fermi velocity", "method": {"name": "r²SCAN", "program": "The DFT code and BoltzTraP2 26.3.1", "known_error": "In our tests on 28 metals, its plasma frequencies missed the measured ones by 13% in the median and were mostly too high, most of all in the magnets Fe and FeSn, at 1.7 and 2.6 times the measured."}, "notes": ["BoltzTraP2 interpolated the bands from 6496 irreducible k-points. The sums over the Fermi surface are at 300 K, without spin–orbit coupling. The plasma frequency is Drude's, unscreened. All electrons are taken to have one mean free path λ, which isn't calculated. Correlations that make electrons heavier are left out."], "values": {"plasma_frequency_eV": 3.76, "rms_fermi_velocity_1e5_m_per_s": 5.41, "resistivity_times_mean_free_path_1e-16_ohm_m2": 20.2, "lowest_plasma_frequency_eV": 2.45, "highest_plasma_frequency_eV": 5.04, "resistivity_times_mean_free_path_along_best_axis_1e-16_ohm_m2": 11.9, "resistivity_times_mean_free_path_along_worst_axis_1e-16_ohm_m2": 41.5}, "structure": {"cell": {"a": 8.725, "b": 4.323, "c": 13.298, "beta": 99.53}, "sites": [["Y", "2e", 0.066, 0.25, 0.3136], ["Y", "2e", 0.5895, 0.25, 0.3114], ["Y", "2e", 0.7657, 0.25, 0.0621], ["Pt", "2e", 0.1508, 0.25, 0.5901], ["Pt", "2e", 0.4684, 0.25, 0.8753], ["Pt", "2e", 0.6459, 0.25, 0.5987], ["Pt", "2e", 0.9681, 0.25, 0.8747], ["Ge", "2e", 0.1188, 0.25, 0.0655], ["Ge", "2e", 0.1939, 0.25, 0.7772], ["Ge", "2e", 0.3767, 0.25, 0.4988], ["Ge", "2e", 0.4139, 0.25, 0.0658], ["Ge", "2e", 0.6948, 0.25, 0.782], ["Ge", "2e", 0.8736, 0.25, 0.5059]], "relaxed_in": "r²SCAN", "starting_structure": "a calculated one from the Materials Project"}, "ground_state": {"method": "r²SCAN", "program": "dft", "energy_above_hull_meV_per_atom": 0, "magnetic_order": "none"}, "notes_on_the_results": {"notes": ["The plasma frequency is 5.04 eV along b, 3.29 at 2° from a and 2.45 at 2° from the normal to the ab plane, with a root mean square of 3.76. On their own k-mesh, these sums have 0.35 states per eV and atom at the Fermi level.", "The resistivity times λ is 11.9 × 10⁻¹⁶ Ω m² along b, 24.9 at 3° from a and 41.5 at 3° from the normal to the ab plane, with a harmonic mean of 20.2."]}, "run_times": {"this_property": ["r²SCAN single point with band energies, 24 runs (26 atoms, 96 k-points): from 32 s (bands at 52 k-points) to 2.6 min (bands at 650 k-points) on 16 vCPUs (AMD EPYC), summing to 45 min.", "BoltzTraP2, band interpolation and Boltzmann transport, 5 runs (26 atoms): from 2 s (11 bands, 52 irreducible k-points) to 24 s (12 bands, 2,398 irreducible k-points) on 4 vCPUs (Intel Xeon), summing to 39 s.", "BoltzTraP2, band interpolation and Boltzmann transport (26 atoms, 12 bands, 6,496 irreducible k-points): 2.3 min on 32 vCPUs (AMD EPYC).", "Together these used 13 vCPU-hours."]}}